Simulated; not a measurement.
{"formula": "FeCo2Pt6", "space_group": "C2/m", "property": "electric field gradients and quadrupole couplings", "method": {"name": "r²SCAN", "program": "dft", "known_error": "These runs use the DFT code's usual PAW data, as the ground state did."}, "notes": ["The gradients are for atoms at rest. Vzz is the tensor's principal value of largest size. A coupling is the size of eQVzz/h, for the isotope's tabulated quadrupole moment Q (Stone, IAEA, INDC(NDS)-0833, 2021). A site's number counts its element's sites in the structure's order.", "Spin–orbit coupling is left out, which can move the gradients at and beside Pt. In our tests it moved some heavy elements' by next to nothing, and Bi's in Bi₂Se₃ by over half.", "The gradients are those of the magnetic state, whose order, uneven filling of the orbitals or slight distortion can give a site a gradient or an asymmetry that the structure's symmetry forbids. Where it makes a site's atoms differ, the largest is given. An NQR line leaves out the hyperfine field of that order, which would split it.", "The remaining notes are on the crystal's structure and ground state.", "r²SCAN puts the magnetic metals Cr, Fe and Co too low in energy beside many of their compounds, so one that has been made can seem unstable, most of all where that element is among its competing phases.", "r²SCAN can give a metal moments that are too large, or that the real one lacks, and can choose the wrong order."], "caution": "Some of these results are doubtful; see the notes after them.", "structure": {"cell": {"a": 8.561, "b": 3.867, "c": 8.148, "beta": 108.13}, "sites": [["Fe", "2a", 0, 0, 0], ["Co", "4i", 0.3323, 0, 0.7802], ["Pt", "4i", -0.0003, 0, 0.6793], ["Pt", "4i", 0.3333, 0, 0.4455], ["Pt", "4i", 0.3371, 0, 0.1031]], "relaxed_in": "r²SCAN", "starting_structure": "a calculated one from the Alexandria database"}, "values": {"sites": {"Fe": {"Vzz_1e21_V_per_m2": -1.85, "asymmetry": 0.63}, "Co": {"Vzz_1e21_V_per_m2": -3.54, "asymmetry": 0.75, "isotope": "59Co", "quadrupole_coupling_size_MHz": 36.0, "highest_NQR_line_MHz": 7.25}, "Pt1": {"Vzz_1e21_V_per_m2": 5.12, "asymmetry": 0.12, "Vzz_axis": "along its bonds to Fe and Pt"}, "Pt2": {"Vzz_1e21_V_per_m2": -3.6, "asymmetry": 0.61, "Vzz_axis": "at 45° to its shortest bond (to Pt)"}, "Pt3": {"Vzz_1e21_V_per_m2": 8.49, "asymmetry": 0.09, "Vzz_axis": "at 50° to its shortest bond (to Co)"}}}, "ground_state": {"method": "r²SCAN", "program": "dft", "energy_above_hull_meV_per_atom": 43, "magnetic_order": "ferromagnetic"}, "notes_on_the_results": {"notes": ["By Löwdin's projections in the DFT code, Pt1's d orbitals hold 9.01 electrons, and dxy + dx²−y² − (dxz + dyz)/2 − dz² is −0.02, with z along the axis of Vzz; Pt2's d orbitals hold 9.01 electrons, and dxy + dx²−y² − (dxz + dyz)/2 − dz² is +0.02, with z along the axis of Vzz; Pt3's d orbitals hold 9.03 electrons, and dxy + dx²−y² − (dxz + dyz)/2 − dz² is −0.08, with z along the axis of Vzz. These counts move charge from anions to cations, so they compare only between sites with like neighbours, and to about 0.03 electron. A positive imbalance makes Vzz more positive, but uneven p orbitals, which aren't counted, often outweigh it.", "The gradient at Pt1, Pt2 and Pt3 is what is left of large parts that cancel.", "At Fe and Co, a coarser mesh of k-points may change the gradient by up to a quarter, or by 0.04 × 10²¹ V/m² where it is small.", "We haven't compared a gradient at Pt1, Pt2 and Pt3 with measurement, so the known error doesn't cover it.", "The remaining notes are on the crystal's structure and ground state.", "The crystal lies 43 meV per atom above another structure of this formula, one built by analogy with a form of Co₂NiPt₆, in space group Fmmm."]}, "run_times": {"this_property": ["r²SCAN single point with electric field gradients (9 atoms, 3,456 k-points, spin-polarised): 5.8 min on 16 vCPUs (Intel Xeon).", "r²SCAN single point with electric field gradients on a coarser k-mesh as a check (9 atoms, 1,512 k-points, spin-polarised): 3.8 min on 16 vCPUs (Intel Xeon).", "r²SCAN single point (9 atoms, 784 k-points, spin-polarised): 59 s on 16 vCPUs (AMD EPYC).", "Together these used 2.8 vCPU-hours."]}}